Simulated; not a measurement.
{"formula": "Sc6InAs2Te3", "space_group": "C2/m", "property": "plasma frequency and Fermi velocity", "method": {"name": "r²SCAN", "program": "The DFT code and BoltzTraP2 26.3.1", "known_error": "In our tests on 28 metals, its plasma frequencies missed the measured ones by 13% in the median and were mostly too high, most of all in the magnets Fe and FeSn, at 1.7 and 2.6 times the measured."}, "notes": ["BoltzTraP2 interpolated the bands from 557 irreducible k-points. The sums over the Fermi surface are at 300 K, without spin–orbit coupling. The plasma frequency is Drude's, unscreened. All electrons are taken to have one mean free path λ, which isn't calculated. Correlations that make electrons heavier are left out."], "values": {"plasma_frequency_eV": 2.6, "rms_fermi_velocity_1e5_m_per_s": 3.94, "resistivity_times_mean_free_path_1e-16_ohm_m2": 31.2, "lowest_plasma_frequency_eV": 2.11, "highest_plasma_frequency_eV": 2.86, "resistivity_times_mean_free_path_along_best_axis_1e-16_ohm_m2": 25.2, "resistivity_times_mean_free_path_along_worst_axis_1e-16_ohm_m2": 42.7}, "structure": {"cell": {"a": 17.794, "b": 4, "c": 8.265, "beta": 103.85}, "sites": [["Sc", "4i", 0.1658, 0, 0.1091], ["Sc", "4i", 0.1757, 0, 0.5663], ["Sc", "4i", 0.4913, 0, 0.7488], ["In", "2a", 0, 0, 0], ["As", "4i", 0.3319, 0, 0.662], ["Te", "2c", 0, 0, 0.5], ["Te", "4i", 0.3345, 0, 0.1675]], "relaxed_in": "r²SCAN", "starting_structure": "a calculated one from the Alexandria database"}, "ground_state": {"method": "r²SCAN", "program": "dft", "energy_above_hull_meV_per_atom": 84, "magnetic_order": "none"}, "notes_on_the_results": {"notes": ["The plasma frequency is 2.86 eV along b, 2.76 at 8° from [101] and 2.11 at 21° from c, with a root mean square of 2.60. On their own k-mesh, these sums have 0.40 states per eV and atom at the Fermi level.", "The resistivity times λ is 25.2 × 10⁻¹⁶ Ω m² along b, 30.4 at 16° from [101] and 42.7 at 25° from [10−1], with a harmonic mean of 31.2."]}, "run_times": {"this_property": ["r²SCAN single point with band energies, 5 runs (12 atoms, 160 k-points): from 10 s (bands at 85 k-points) to 60 s (bands at 320 k-points) on 16 vCPUs, summing to 2.3 min.", "BoltzTraP2, band interpolation and Boltzmann transport, 3 runs (12 atoms, 7 bands): from 4 s (85 irreducible k-points) to 5 s (557 irreducible k-points) on 4 vCPUs (Intel Xeon), summing to 13 s.", "Together these used 37 vCPU-minutes."]}}